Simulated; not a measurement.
{"formula": "Ba2InIrO6", "space_group": "Fm-3m", "property": "magnetocrystalline anisotropy and orbital moments", "method": {"name": "r²SCAN with spin–orbit coupling, by second variation with a local stand-in for r²SCAN's exchange–correlation kernel in the spins' response", "program": "dft", "known_error": "On 20 ferromagnetic metals in our tests, given their measured structures and orders, it had the measured easy direction for 15 and the anisotropy constant within a factor of two for 10, but another order can reverse its sign."}, "notes": ["These values belong to the calculated collinear order, which may well not be the real one, and another order would have others.", "The finest k-mesh has 343 points, with 86 empty bands and a smearing of 0.1 eV.", "By its cubic symmetry the crystal has no anisotropy of second order.", "The remaining notes are on the crystal's structure and ground state.", "Without a U, r²SCAN can turn an insulating oxide or halide with moments into a metal.", "The magnetic orders were compared without spin–orbit coupling, which is strong on Ir, and can change which is lowest.", "r²SCAN can give a metal moments that are too large, or that the real one lacks, and can choose the wrong order."], "caution": "The crystal's structure or ground state is in some doubt; see the notes after the results.", "structure": {"cell": {"a": 8.226}, "sites": [["Ba", "8c", 0.25, 0.25, 0.25], ["In", "4a", 0, 0, 0], ["Ir", "4b", 0.5, 0.5, 0.5], ["O", "24e", 0.2601, 0, 0]], "relaxed_in": "r²SCAN", "starting_structure": "a calculated one from the Alexandria database"}, "values": {"anisotropy_constant_MJ_per_m3": null}, "ground_state": {"method": "r²SCAN", "program": "dft", "energy_above_hull_meV_per_atom": 0, "magnetic_order": "ferromagnetic", "kind_of_order_is_decided_in_this_method": false}, "notes_on_the_results": {"notes": ["None of the figures below is given as a value, since it is an oxide or a halide that comes out as a metal, which is often false and then spoils the anisotropy.", "Spin–orbit coupling is added to the collinear state by second variation. In r²SCAN the spin moments within atomic spheres are Ir 0.82, O 0.13 μB. The net spin moment gives μ₀M = 0.17 T.", "Orbital moments within atomic spheres, in second variation, with the spins along a, and positive where parallel to the atom's spin: Ir 0.255; O 0.022 μB.", "The remaining notes are on the crystal's structure and ground state.", "Learned potentials relaxed some other structures of this formula and put them higher, and DFT didn't calculate them, so one may still be lower.", "The magnetic order is undecided, since the lowest states are too close to rank with confidence.", "The Ir ions lie on a symmetry axis and, by a rough count from the net moment, may have their d level partly filled. Uniform strains that split it led to no clearly lower state, but no run started from a Jahn–Teller distortion that alternates from ion to ion. So r²SCAN could have missed a gap that needs such a distortion, or an order of the orbitals or charges.", "Spin–orbit coupling takes the ground state's density of states at the Fermi level from 0.41 to 0.22 per eV per atom.", "By the formula's charges, its Ir has four 5d electrons, and in an octahedron spin–orbit coupling usually leaves such an ion with no moment (J = 0). So the real crystal may well have no moments on Ir, and no order of them. In our tests K₂OsBr₆ and Ba₂YIrO₆ kept their moments even with the coupling, though both are really non-magnetic (Warzanowski et al., doi:10.1103/PhysRevB.108.125120, 2023; and Hammerath et al., arXiv:1707.06027, 2017)."]}, "run_times": {"this_property": ["r²SCAN single point with force-theorem magnetic anisotropy (10 atoms, 7×7×7 k-mesh, spin-polarised): 36 s on 4 vCPUs (AMD EPYC)."]}}